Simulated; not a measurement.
{"formula": "PbLu2Se4", "space_group": "Pnma", "property": "Bader charges", "method": {"name": "r²SCAN+rVV10, with Bader's analysis of the density", "program": "our DFT code", "known_error": "In our tests on over 100 crystals, our DFT code's and VASP's mean charges of an element differed by 0.01 e in the median, and by about 0.3 e at most, in perchlorates, where our DFT code's match a calculation with all the electrons."}, "notes": ["A Bader charge is not an oxidation state: in a salt it's usually smaller, and in an alloy it also counts how the atoms share the space.", "Our own script averages the atoms' charges, and gives any maximum of the density on a bond between two like atoms of a non-metal or metalloid to those atoms.", "The values leave out spin–orbit coupling.", "The remaining notes are on the crystal's structure and ground state.", "Without spin–orbit coupling, the gap in r²SCAN+rVV10 of a compound of Pb, Bi or Po can be far wider than the real one, as it is in PbTe and Bi₂Te₃.", "With spin–orbit coupling a gap in r²SCAN+rVV10 is usually too narrow, so it needn't be nearer the real one than the gap without."], "caution": "The crystal's structure or ground state is in some doubt; see the notes after the results.", "structure": {"cell": {"a": 12.559, "b": 4.02, "c": 14.563}, "sites": [["Pb", "4c", 0.2536, 0.25, 0.1733], ["Lu", "4c", 0.057, 0.25, 0.3856], ["Lu", "4c", 0.0874, 0.25, 0.9081], ["Se", "4c", 0.0923, 0.25, 0.5729], ["Se", "4c", 0.2979, 0.25, 0.8356], ["Se", "4c", 0.3748, 0.25, 0.5366], ["Se", "4c", 0.4597, 0.25, 0.284]], "relaxed_in": "r²SCAN+rVV10", "starting_structure": "a calculated one from the Materials Project"}, "values": {"mean_charges_e": {"Pb": 1.05, "Lu": 1.92, "Se": -1.22}, "mean_basin_volumes_Å3": {"Pb": 24.9, "Lu": 14.5, "Se": 32.5}}, "ground_state": {"method": "r²SCAN+rVV10", "program": "our DFT code", "energy_above_hull_meV_per_atom": 4, "magnetic_order": "none"}, "notes_on_the_results": {"notes": ["The remaining notes are on the crystal's structure and ground state.", "The ground state's band edges weren't searched for again with spin–orbit coupling, so its gap with that may be too wide."]}, "run_times": {"this_property": ["Our DFT code, r²SCAN+rVV10 single point with Bader charges (28 atoms, 81 k-points): 41 s on 16 vCPUs (AMD EPYC)."]}}